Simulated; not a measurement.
{"formula": "YScSi2O7", "space_group": "C2", "property": "electronic permittivity and Born charges", "method": {"name": "HSE06 perturbation theory, with the ions held, on the structure from r²SCAN", "program": "dft", "known_error": "In our tests of HSE06 on 19 crystals without moments, the electronic permittivity was typically 2% from the measured one, and at worst 35% too low."}, "notes": ["The indices and the reflectance, at normal incidence, hold well below the gap and above the vibrations, and the polarisability is by Clausius and Mossotti's relation. A single permittivity is a mean over directions, and the single index and the reflectance follow from the mean electronic permittivity. The principal indices are listed lowest first, and the birefringence is their spread.", "Tensors have x along a and y in the plane of a and b, and a Born tensor is that of the atom at its site's listed position, with a row for each direction of the field. An element's sites are numbered in the structure's order.", "The structure's stability wasn't tested in HSE06.", "The remaining notes are on the crystal's structure and ground state.", "The gap in r²SCAN is typically 20 to 30% too narrow, by our tests."], "structure": {"cell": {"a": 6.716, "b": 8.68, "c": 4.683, "beta": 101.65}, "sites": [["Y", "2a", 0, 0, 0], ["Sc", "2a", 0, 0.3885, 0], ["Si", "4c", 0.2197, 0.7048, 0.4138], ["O", "2b", 0, 0.7426, 0.5], ["O", "4c", 0.1169, 0.2, 0.2804], ["O", "4c", 0.2144, 0.546, 0.2268], ["O", "4c", 0.2437, 0.3515, 0.7873]], "relaxed_in": "r²SCAN", "starting_structure": "a calculated one from the Materials Project"}, "values": {"electronic_permittivity": 3.08, "refractive_index": 1.75, "principal_refractive_indices": [1.72, 1.761, 1.779], "birefringence": 0.059, "reflectance_below_the_gap": 0.075, "electronic_polarisability_Å3_per_formula_unit": 13.1, "electronic_permittivity_tensor": [[3.16, 0, 0.04], [0, 3.1, 0], [0.04, 0, 2.97]], "born_charges_e": [{"site": "Y", "mean": 3.71, "tensor": [[3.93, 0, 0.26], [0, 3.91, 0], [0.23, 0, 3.3]]}, {"site": "Sc", "mean": 3.71, "tensor": [[4.05, 0, 0.04], [0, 3.8, 0], [0.13, 0, 3.3]]}, {"site": "Si", "mean": 3.5, "tensor": [[3.52, -0.05, 0], [-0.03, 3.33, 0.06], [-0.09, 0.04, 3.66]]}, {"site": "O1", "mean": -1.98, "tensor": [[-3.11, 0, 0.53], [0, -1.33, 0], [0.5, 0, -1.49]]}, {"site": "O2", "mean": -2.1, "tensor": [[-1.67, -0.03, -0.63], [0, -2.09, -0.01], [-0.58, 0, -2.53]]}, {"site": "O3", "mean": -2.05, "tensor": [[-1.97, -0.22, -0.01], [-0.28, -2.34, -0.77], [-0.02, -0.72, -1.82]]}, {"site": "O4", "mean": -2.08, "tensor": [[-2.3, -0.06, 0.24], [-0.14, -2.09, -0.68], [0.26, -0.68, -1.85]]}]}, "ground_state": {"method": "r²SCAN", "program": "dft", "energy_above_hull_meV_per_atom": 0, "magnetic_order": "none"}, "run_times": {"this_property": ["HSE06 single point (11 atoms, 24 k-points): 9 s on 16 vCPUs (AMD EPYC).", "HSE06 DFPT permittivity and Born charges with their ground state (11 atoms, 24 k-points, further k-points of its own for the field's response): 26 s on 16 vCPUs (AMD EPYC).", "Together these used 9.3 vCPU-minutes."]}}